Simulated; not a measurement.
{"formula": "Y12Ru6In", "space_group": "Im-3", "property": "relaxed structure and formation energy", "method": {"name": "r²SCAN", "program": "dft", "known_error": "On alloys and other crystals with few anions or none in our tests, it missed measured formation enthalpies by 0.05 eV per atom and volumes by 1.5% on average. Its competing phases and elements may have used any of our builds. Put on one zero, their energies agreed within 0.13 meV per atom in nine of ten, but about one magnetic run in fifty ended in another state."}, "notes": ["A learned potential took the relaxation's first steps, and DFT finished it. No distortion of lower symmetry was looked for, except any that an order of spins or orbitals brings, so the crystal may be unstable against one.", "The hull is built from a list of measured and predicted phases of these elements, in the same method. Most of those were relaxed by a learned potential and then loosely by DFT, which in a few left the potential's cell as it was.", "In our tests the cohesive energies of 22 transition metals missed by 0.4 eV per atom on average, and a compound carries its elements' errors in proportion.", "The states at the Fermi level are averaged over about 0.1 eV.", "The formation energy is relative to hcp Y (ferromagnetic in r²SCAN, unlike the real metal; the moments lower that metal by about 40 meV per Y atom), hcp Ru and tetragonal In.", "Our list of phases has no other structure of this formula, so none was compared."], "caution": "Some of these results are doubtful; see the notes after them.", "values": {"formation_energy_eV_per_atom": -0.304, "energy_above_hull_meV_per_atom": 65, "cohesive_energy_eV_per_atom": 5.02, "band_gap_eV": 0.0, "states_at_fermi_level_per_eV_per_atom": 0.72, "unenhanced_sommerfeld_coefficient_mJ_per_K2_per_mol_of_atoms": 1.69, "density_g_per_cm3": 6.18, "volume_Å3_per_atom": 25.3, "magnetic_order": "ferromagnetic", "kind_of_order_is_decided_in_this_method": true, "net_moment_μB_per_formula_unit": 1.86, "dimensions_of_bonding": 3, "is_polar": false, "nearest_neighbours_Å": {"Ru–Ru": 2.41, "Y–Ru": 2.7, "Y–In": 3.51}, "neighbours": {"Y": "4 Ru (1 at 2.70, 2 at 3.01 and 1 at 3.49 Å), 1 In at 3.51 Å and 8 Y (4 at 3.63 and 4 at 3.66 Å)", "Ru": "1 Ru at 2.41 Å and 8 Y (2 at 2.70, 4 at 3.01 and 2 at 3.49 Å)", "In": "12 Y at 3.51 Å [icosahedron]"}, "lowest_mixture_of_other_formulas": [{"formula": "Y7Ru3", "space_group": "Pnma", "share_of_atoms": 0.526, "formation_energy_eV_per_atom": -0.326, "structure_is_by_analogy": true}, {"formula": "Y3Ru2", "space_group": "I4/mmm", "share_of_atoms": 0.263, "formation_energy_eV_per_atom": -0.331, "structure_is_by_analogy": true}, {"formula": "Y2RuIn", "space_group": "P4/mmm", "share_of_atoms": 0.21, "formation_energy_eV_per_atom": -0.523, "structure_is_by_analogy": true}], "energy_above_that_mixture_meV_per_atom": 65}, "structure": {"cell": {"a": 9.87}, "sites": [["Y", "24g", 0, 0.193, 0.2983], ["Ru", "12e", 0.1219, 0, 0.5], ["In", "2a", 0, 0, 0]], "relaxed_in": "r²SCAN", "before_relaxation": {"source": "a calculated one from the Alexandria database", "space_group": "Im-3", "cell": {"a": 9.877}, "sites": [["Y", "24g", 0, 0.1941, 0.2961], ["Ru", "12e", 0.1233, 0, 0.5], ["In", "2a", 0, 0, 0]]}}, "notes_on_the_results": {"notes": ["DFT often gives a metal weak moments that the real one lacks, so this one's may not be real."]}, "run_times": {"relaxation_and_ground_state": ["The learned potential PET-MAD, first guess at the structure, which DFT may not use (19 atoms): 15 s on 4 vCPUs (AMD EPYC).", "r²SCAN single point, 4 runs (19 atoms): from 15 s (4×4×4 k-mesh, light settings) to 35 s (4×4×4 k-mesh, spin-polarised, light settings) on 4 vCPUs (Intel Xeon), summing to 1.9 min.", "r²SCAN single point, 8 runs: from 16 s (19 atoms, 6×6×6 k-mesh) to 97 s (38 atoms, 32 k-points, spin-polarised, light settings) on 16 vCPUs (Intel Xeon), summing to 5.9 min.", "r²SCAN relaxation, 2 runs (19 atoms, 5×5×5 k-mesh): 10 s (4 steps) and 49 s (spin-polarised, 5 steps) on 16 vCPUs (Intel Xeon).", "r²SCAN single point with band energies (19 atoms, 6×6×6 k-mesh, bands at 35 k-points, spin-polarised): 72 s on 16 vCPUs (Intel Xeon).", "Together these used 2.3 vCPU-hours."]}}